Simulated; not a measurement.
{"material": "amorphous Sb₄₀As₂₆Se₃₄", "nominal_atomic_percent": {"As": 26.0, "Sb": 40.0, "Se": 34.0}, "how_its_cells_were_made": "A learned potential (a NEP) cooled 6 melts of about 100 atoms (starting temperature 1200 K) at 0.7 K/ps, under 0.3 GPa, and another, PET-MAD, annealed them. VASP, in r²SCAN+rVV10 without spin, then relaxed each glass's atoms and volume at 0 K. The melts were cooled under a load, which was chosen to bring six trial glasses near their measured densities. So fast a quench leaves more disorder than a real glass has, and the composition may really crystallise or unmix.", "cell": "Number 3 of 6. One cell's values scatter about the glass's.", "atoms_in_the_cell": {"As": 26, "Sb": 40, "Se": 34}, "structure": {"method": "A learned potential's quench, last relaxed in r²SCAN+rVV10 by our DFT code.", "cubic_cell_side_angstrom": 14.291, "positions_angstrom": {"As": [[0.18, 4.44, 10.86], [11.75, 11.59, 4.56], [9.29, 11.9, 4.54], [0.75, 12.08, 5.91], [0.4, 3.45, 0.1], [11.31, 8.53, 3.2], [3.73, 13.51, 8.25], [1.88, 6.02, 11.73], [9.53, 1.14, 14.0], [9.99, 3.49, 6.2], [12.49, 5.53, 1.14], [0.06, 7.12, 0.49], [10.11, 4.69, 4.03], [7.87, 2.48, 12.79], [7.37, 5.3, 4.52], [10.51, 7.03, 1.44], [1.42, 10.62, 2.74], [1.16, 4.69, 8.64], [13.48, 5.36, 3.44], [8.32, 8.13, 5.95], [8.28, 4.43, 14.26], [1.8, 5.47, 14.12], [0.8, 7.14, 2.88], [7.6, 3.97, 6.58], [8.71, 1.8, 3.33], [11.36, 5.13, 8.51]], "Sb": [[12.51, 13.3, 2.62], [4.17, 8.43, 2.14], [4.25, 4.72, 11.36], [0.21, 10.96, 9.27], [12.6, 6.38, 10.57], [11.99, 11.41, 12.56], [10.84, 2.95, 10.03], [8.08, 6.02, 8.22], [9.54, 0.83, 6.36], [11.74, 6.6, 5.0], [10.43, 9.28, 7.3], [5.64, 1.19, 13.58], [1.18, 2.84, 2.61], [1.18, 11.63, 13.56], [5.1, 6.59, 5.51], [13.35, 3.84, 7.18], [8.77, 9.39, 3.62], [5.99, 12.04, 1.04], [2.27, 7.66, 7.86], [2.8, 5.26, 2.83], [6.04, 9.17, 9.42], [1.06, 13.26, 3.5], [1.32, 0.41, 8.12], [5.82, 5.33, 0.59], [8.42, 9.35, 13.35], [8.87, 6.05, 12.19], [12.3, 13.92, 11.19], [3.66, 11.76, 6.26], [2.58, 2.6, 9.53], [6.08, 0.68, 8.48], [3.11, 9.31, 13.82], [11.0, 2.86, 2.27], [1.21, 1.27, 12.95], [6.53, 9.99, 6.69], [3.99, 12.29, 10.66], [0.14, 9.63, 4.89], [3.99, 1.74, 4.99], [9.53, 10.9, 11.11], [8.82, 11.67, 7.18], [12.68, 13.26, 6.42]], "Se": [[6.62, 7.58, 1.65], [11.25, 5.02, 12.46], [14.12, 8.21, 8.14], [3.12, 4.88, 5.42], [3.67, 1.99, 2.39], [12.22, 1.31, 3.98], [8.03, 4.41, 10.32], [5.36, 6.71, 12.67], [2.56, 8.8, 5.49], [9.87, 8.62, 9.78], [3.43, 9.52, 9.51], [9.54, 13.76, 12.31], [8.37, 0.14, 1.66], [8.49, 11.37, 0.72], [13.91, 10.67, 1.15], [12.99, 0.77, 13.45], [10.88, 8.66, 13.97], [12.84, 1.78, 8.67], [6.43, 11.8, 9.99], [13.62, 9.73, 11.35], [3.99, 3.21, 13.5], [4.09, 13.4, 4.33], [6.98, 0.28, 5.99], [1.49, 1.75, 5.69], [0.7, 13.35, 10.66], [6.77, 3.32, 3.1], [4.7, 2.87, 8.02], [4.64, 0.54, 11.27], [5.27, 10.6, 13.27], [5.44, 6.43, 8.14], [5.19, 10.58, 3.05], [9.01, 1.39, 8.86], [2.27, 13.77, 0.37], [12.13, 11.8, 8.56]]}}, "density": {"method": "The volume that VASP's r²SCAN+rVV10 gave after the learned potential's quench.", "known_error": "It was about 4% under the measured density in 32 chalcogenide glasses and films.", "g_per_cm3": 5.41}, "thermal_conductivity": {"method": "Calculated by the harmonic theory of Allen and Feldman, in r²SCAN+rVV10 without spin, by our plane-wave PAW DFT code. That relaxed the cell's atoms again at its volume, to 0.003 eV/Å, and found its force constants by perturbation theory, at 300 eV and Γ. They were interpolated to 4×4×4 wavevectors, with the long-ranged forces of the Born charges. A mode's diffusivity sums its couplings to the others by the heat flux, and we gave that sum's delta function a Gaussian's standard deviation of 0.34 meV, which is four spacings of the lower half of the modes. The modes have Bose–Einstein statistics, and the structure is frozen at every temperature. Anharmonicity, the long free paths of sound waves, any electrons' heat and a film's interfaces are left out.", "known_error": "It usually reads low, and it failed its check on changes. For about 35 chalcogenide glasses and films at room temperature, it gave a median of about 0.75 of the measured value, and 0.6 to 1.15 for eight in ten. Most bulk selenides read about 0.7, as did Ge₂Sb₂Te₅, the best-measured film, while one laboratory's films and two Te-rich glasses mostly read high. It followed the changes among bulk Ge–Ga–Se glasses, but among like tellurides it did worse than assuming none. Other temperatures are unchecked, and many such glasses soften or crystallise below 600 K.", "at_300_k_w_per_m_k": 0.17, "along_x_y_and_z_at_300_k_w_per_m_k": [0.181, 0.17, 0.158], "by_temperature_w_per_m_k": {"100 K": 0.154, "150 K": 0.163, "200 K": 0.167, "250 K": 0.169, "300 K": 0.17, "400 K": 0.171, "500 K": 0.171, "600 K": 0.171}}, "dielectric_response": {"method": "Perturbation theory in r²SCAN+rVV10 by our DFT code, on one shifted k-point, with the ions' part from the harmonic modes at Γ. One soft mode can dominate that part in a cell.", "known_error": "These weren't checked against measurements, and defect levels in a quenched cell's gap can inflate them. In 99 chalcogenide cells the electronic constant was a median 6% above that of a method in VASP, and the static one 9%. In this cell, the program warned that the k-points may be too few for this response.", "electronic_dielectric_constant": 16.1, "static_dielectric_constant": 27.6, "mean_born_charges_e": {"As": -0.38, "Sb": 2.17, "Se": -2.26}}, "run_times": ["r²SCAN+rVV10 relaxation, perturbation theory with a field and Allen–Feldman sums in our DFT code (100 atoms): 1,147 s on 16 vCPUs (AMD EPYC)."]}